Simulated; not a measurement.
{"material": "amorphous Al₂Mg₂O₅ on 4H-SiC", "family": "amorphous insulators on GaN and silicon carbide", "design": {"channel": "4H-SiC", "host": "Al", "guest": "Mg", "share": 0.5, "nitrogen": 0}, "what": "one periodic stack of amorphous Al₂Mg₂O₅ and 4H-SiC(0001), with two interfaces", "formula": "Al26Mg26C120H24O77Si120", "method": "Quenched from the melt with the learned potential PET-MAD, and partly relaxed in r²SCAN with the channel's inner planes held. The barriers use this stack's line-up, HSE06 edges for the channel, and dielectric-dependent PBE0 edges for the vibrating glass. The channel is two mirrored halves, whose backs are capped with hydrogen and face each other across a gap.", "check_against_measurements": {"summary": "Barriers for holes were compared with 18 photoemission values from three groups, mostly of simple oxides on GaN. A change of insulator within one group's values was 0.63 eV off, against 1.03 eV for predicting no change, but among the metal oxides alone it was hardly better than predicting no change. Barriers for electrons failed the same check (1.6 eV off, no better than no change), and oxynitrides, the interface's own dipole and the other properties are unchecked.", "properties": {"barrier for holes": {"bar": "missed, with an error in a change of 0.63 eV, where 0.5 was allowed and predicting no change gives 1.03", "least_change_taken_as_resolved": "0.65 eV"}}, "failed": {"barrier for electrons": "an error in a change of 1.63 eV, against a bar of 0.50 and 1.60 for predicting no change"}}, "known_limit": "Against 12 measured cases on GaN and SiC, ten of this method's conduction edges were within about 0.8 eV, as often high as low. MgO's was about 3 eV too low, and that of an oxide of Al and Ti 1.5 eV too high. So a change in the barrier for electrons between insulators was no better than predicting none.", "caveats": ["By our own rule, a cell is partly crystallised if its cations' strongest Bragg peak is over half a perfect crystal's. Glassy ones have 0.15 to 0.4 of it, and some lie between.", "The hybrid's gaps of these glasses can miss those of real films by about 2 eV either way. Silica's is 9.9 eV against a measured 8.9 (Afanas'ev and Stesmans, 2000), and MgO's barriers on GaN are 2.3 eV for holes and 0.1 for electrons, against a measured 1.2 and 2.8 (Supardan and colleagues, 2019)."], "against_photoemission": "This very pair wasn't compared. In the check's Al₂O₃ on 4H-SiC, the insulator's conduction edge over the channel's valence edge is 0.82 eV below one group's measured value, and the barrier for holes is 0.71 eV above one group's measured value. In the check's Al₂Hf₂O₇ on 4H-SiC, the insulator's conduction edge over the channel's valence edge is 0.24 eV below one group's measured value, and the barrier for holes is 1.01 eV above one group's measured value. This design may miss by another amount.", "quench_ps": 13.8, "partly_crystallised": false, "strongest_bragg_peak_of_the_cations": 0.252, "barriers_ev": {"electrons": 0.601, "holes": 2.852}, "r2scan_gap_at_one_k_point_ev": 3.032, "largest_force_left_ev_angstrom": 0.118, "structure_from_learned_potential": {"lattice_angstrom": [[9.228, 5.328, 0.0], [-9.228, 5.328, 0.0], [0.0, 0.0, 44.794]], "sites_fractional": [["Si", 0.0003, 0.5032, 0.6119], ["Si", 0.1658, 0.8347, 0.6129], ["Si", 0.0006, 0.0032, 0.6114], ["Si", 0.1656, 0.333, 0.6117], ["Si", 0.3315, 0.6694, 0.612], ["Si", 0.3326, 0.1721, 0.6109], ["Si", 0.4999, 0.5027, 0.6104], ["Si", 0.6655, 0.8334, 0.6114], ["Si", 0.5009, 0.0038, 0.6137], ["Si", 0.6636, 0.3357, 0.6112], ["Si", 0.8309, 0.6684, 0.6108], ["Si", 0.832, 0.1691, 0.6132], ["C", 0.1655, 0.6696, 0.5978], ["C", 0.3325, 0.0024, 0.599], ["C", 0.1654, 0.1682, 0.5971], ["C", 0.3316, 0.501, 0.598], ["C", 0.4996, 0.8362, 0.5985], ["C", 0.4989, 0.3357, 0.5969], ["C", 0.6656, 0.668, 0.5968], ["C", 0.8329, 0.0027, 0.5984], ["C", 0.6668, 0.1694, 0.5985], ["C", 0.8326, 0.5016, 0.5979], ["C", 0.9997, 0.8352, 0.5984], ["C", 0.9995, 0.3349, 0.5987], ["Si", 0.1664, 0.6674, 0.5557], ["Si", 0.3332, 0.0001, 0.5561], ["Si", 0.1663, 0.1669, 0.5552], ["Si", 0.3328, 0.5001, 0.5556], ["Si", 0.4998, 0.8341, 0.556], ["Si", 0.4998, 0.3335, 0.555], ["Si", 0.6664, 0.6668, 0.555], ["Si", 0.8332, 0.0007, 0.5558], ["Si", 0.6667, 0.1669, 0.556], ["Si", 0.8332, 0.5001, 0.5555], ["Si", 0.0002, 0.8337, 0.5557], ["Si", 0.9997, 0.3334, 0.5559], ["C", 0.1667, 0.5, 0.5416], ["C", 0.3333, 0.8333, 0.5416], ["C", 0.1667, 1.0, 0.5416], ["C", 0.3333, 0.3333, 0.5416], ["C", 0.5, 0.6667, 0.5416], ["C", 0.5, 0.1667, 0.5416], ["C", 0.6667, 0.5, 0.5416], ["C", 0.8333, 0.8333, 0.5416], ["C", 0.6667, 1.0, 0.5416], ["C", 0.8333, 0.3333, 0.5416], ["C", 0.0, 0.6667, 0.5416], ["C", 0.0, 0.1667, 0.5416], ["Si", 0.1667, 0.5, 0.4994], ["Si", 0.3333, 0.8333, 0.4994], ["Si", 0.1667, 1.0, 0.4994], ["Si", 0.3333, 0.3333, 0.4994], ["Si", 0.5, 0.6667, 0.4994], ["Si", 0.5, 0.1667, 0.4994], ["Si", 0.6667, 0.5, 0.4994], ["Si", 0.8333, 0.8333, 0.4994], ["Si", 0.6667, 1.0, 0.4994], ["Si", 0.8333, 0.3333, 0.4994], ["Si", 0.0, 0.6667, 0.4994], ["Si", 0.0, 0.1667, 0.4994], ["C", 0.1667, 0.6667, 0.4853], ["C", 0.3333, 0.0, 0.4853], ["C", 0.1667, 0.1667, 0.4853], ["C", 0.3333, 0.5, 0.4853], ["C", 0.5, 0.8333, 0.4853], ["C", 0.5, 0.3333, 0.4853], ["C", 0.6667, 0.6667, 0.4853], ["C", 0.8333, 0.0, 0.4853], ["C", 0.6667, 0.1667, 0.4853], ["C", 0.8333, 0.5, 0.4853], ["C", 0.0, 0.8333, 0.4853], ["C", 0.0, 0.3333, 0.4853], ["Si", 0.1667, 0.6667, 0.4431], ["Si", 0.3333, 0.0, 0.4431], ["Si", 0.1667, 0.1667, 0.4431], ["Si", 0.3333, 0.5, 0.4431], ["Si", 0.5, 0.8333, 0.4431], ["Si", 0.5, 0.3333, 0.4431], ["Si", 0.6667, 0.6667, 0.4431], ["Si", 0.8333, 0.0, 0.4431], ["Si", 0.6667, 0.1667, 0.4431], ["Si", 0.8333, 0.5, 0.4431], ["Si", 0.0, 0.8333, 0.4431], ["Si", 0.0, 0.3333, 0.4431], ["C", 1.0, 0.5, 0.4292], ["C", 0.1667, 0.8333, 0.4292], ["C", 0.0, 0.0, 0.4292], ["C", 0.1667, 0.3333, 0.4292], ["C", 0.3333, 0.6667, 0.4292], ["C", 0.3333, 0.1667, 0.4292], ["C", 0.5, 0.5, 0.4292], ["C", 0.6667, 0.8333, 0.4292], ["C", 0.5, 1.0, 0.4292], ["C", 0.6667, 0.3333, 0.4292], ["C", 0.8333, 0.6667, 0.4292], ["C", 0.8333, 0.1667, 0.4292], ["Si", 1.0, 0.5, 0.3869], ["Si", 0.1667, 0.8333, 0.3869], ["Si", 0.0, 0.0, 0.3869], ["Si", 0.1667, 0.3333, 0.3869], ["Si", 0.3333, 0.6667, 0.3869], ["Si", 0.3333, 0.1667, 0.3869], ["Si", 0.5, 0.5, 0.3869], ["Si", 0.6667, 0.8333, 0.3869], ["Si", 0.5, 1.0, 0.3869], ["Si", 0.6667, 0.3333, 0.3869], ["Si", 0.8333, 0.6667, 0.3869], ["Si", 0.8333, 0.1667, 0.3869], ["C", 0.1667, 0.6667, 0.3729], ["C", 0.3333, 0.0, 0.3729], ["C", 0.1667, 0.1667, 0.3729], ["C", 0.3333, 0.5, 0.3729], ["C", 0.5, 0.8333, 0.3729], ["C", 0.5, 0.3333, 0.3729], ["C", 0.6667, 0.6667, 0.3729], ["C", 0.8333, 0.0, 0.3729], ["C", 0.6667, 0.1667, 0.3729], ["C", 0.8333, 0.5, 0.3729], ["C", 0.0, 0.8333, 0.3729], ["C", 0.0, 0.3333, 0.3729], ["H", 0.1667, 0.6667, 0.349], ["H", 0.3333, 0.0, 0.349], ["H", 0.1667, 0.1667, 0.349], ["H", 0.3333, 0.5, 0.349], ["H", 0.5, 0.8333, 0.349], ["H", 0.5, 0.3333, 0.349], ["H", 0.6667, 0.6667, 0.349], ["H", 0.8333, 0.0, 0.349], ["H", 0.6667, 0.1667, 0.349], ["H", 0.8333, 0.5, 0.349], ["H", 0.0, 0.8333, 0.349], ["H", 0.0, 0.3333, 0.349], ["Si", 0.9987, 0.5051, 0.9989], ["Si", 0.1707, 0.8419, 0.9974], ["Si", 0.9976, 0.0009, 0.9995], ["Si", 0.1708, 0.3407, 0.9994], ["Si", 0.3343, 0.6732, 0.9995], ["Si", 0.3377, 0.1754, 0.0003], ["Si", 0.5016, 0.4994, 0.0027], ["Si", 0.6602, 0.8246, 0.0008], ["Si", 0.5051, 0.0078, 0.9999], ["Si", 0.6734, 0.3346, 0.9994], ["Si", 0.8296, 0.6655, 0.0006], ["Si", 0.8349, 0.1666, 0.0006], ["C", 0.166, 0.6715, 0.0128], ["C", 0.336, 0.0055, 0.0132], ["C", 0.1664, 0.1702, 0.0134], ["C", 0.3355, 0.5052, 0.0143], ["C", 0.5, 0.8376, 0.0137], ["C", 0.5056, 0.3344, 0.0145], ["C", 0.6663, 0.6652, 0.0158], ["C", 0.8304, 0.9971, 0.0137], ["C", 0.6701, 0.1695, 0.0145], ["C", 0.8344, 0.5017, 0.0142], ["C", 0.0007, 0.8347, 0.0126], ["C", 0.0021, 0.3378, 0.0126], ["Si", 0.1662, 0.6678, 0.0556], ["Si", 0.3336, 0.0007, 0.0558], ["Si", 0.1664, 0.1673, 0.0559], ["Si", 0.3333, 0.501, 0.0564], ["Si", 0.4999, 0.8342, 0.0561], ["Si", 0.5013, 0.3331, 0.0565], ["Si", 0.6668, 0.6665, 0.0572], ["Si", 0.8328, 0.9993, 0.0561], ["Si", 0.6669, 0.1671, 0.0564], ["Si", 0.8335, 0.5001, 0.0563], ["Si", 0.0006, 0.8335, 0.0556], ["Si", 0.0007, 0.3345, 0.0558], ["C", 0.1667, 0.5, 0.0701], ["C", 0.3333, 0.8333, 0.0701], ["C", 0.1667, 1.0, 0.0701], ["C", 0.3333, 0.3333, 0.0701], ["C", 0.5, 0.6667, 0.0701], ["C", 0.5, 0.1667, 0.0701], ["C", 0.6667, 0.5, 0.0701], ["C", 0.8333, 0.8333, 0.0701], ["C", 0.6667, 1.0, 0.0701], ["C", 0.8333, 0.3333, 0.0701], ["C", 0.0, 0.6667, 0.0701], ["C", 0.0, 0.1667, 0.0701], ["Si", 0.1667, 0.5, 0.1124], ["Si", 0.3333, 0.8333, 0.1124], ["Si", 0.1667, 1.0, 0.1124], ["Si", 0.3333, 0.3333, 0.1124], ["Si", 0.5, 0.6667, 0.1124], ["Si", 0.5, 0.1667, 0.1124], ["Si", 0.6667, 0.5, 0.1124], ["Si", 0.8333, 0.8333, 0.1124], ["Si", 0.6667, 1.0, 0.1124], ["Si", 0.8333, 0.3333, 0.1124], ["Si", 0.0, 0.6667, 0.1124], ["Si", 0.0, 0.1667, 0.1124], ["C", 0.1667, 0.6667, 0.1265], ["C", 0.3333, 0.0, 0.1265], ["C", 0.1667, 0.1667, 0.1265], ["C", 0.3333, 0.5, 0.1265], ["C", 0.5, 0.8333, 0.1265], ["C", 0.5, 0.3333, 0.1265], ["C", 0.6667, 0.6667, 0.1265], ["C", 0.8333, 0.0, 0.1265], ["C", 0.6667, 0.1667, 0.1265], ["C", 0.8333, 0.5, 0.1265], ["C", 0.0, 0.8333, 0.1265], ["C", 0.0, 0.3333, 0.1265], ["Si", 0.1667, 0.6667, 0.1686], ["Si", 0.3333, 0.0, 0.1686], ["Si", 0.1667, 0.1667, 0.1686], ["Si", 0.3333, 0.5, 0.1686], ["Si", 0.5, 0.8333, 0.1686], ["Si", 0.5, 0.3333, 0.1686], ["Si", 0.6667, 0.6667, 0.1686], ["Si", 0.8333, 0.0, 0.1686], ["Si", 0.6667, 0.1667, 0.1686], ["Si", 0.8333, 0.5, 0.1686], ["Si", 0.0, 0.8333, 0.1686], ["Si", 0.0, 0.3333, 0.1686], ["C", 1.0, 0.5, 0.1826], ["C", 0.1667, 0.8333, 0.1826], ["C", 0.0, 0.0, 0.1826], ["C", 0.1667, 0.3333, 0.1826], ["C", 0.3333, 0.6667, 0.1826], ["C", 0.3333, 0.1667, 0.1826], ["C", 0.5, 0.5, 0.1826], ["C", 0.6667, 0.8333, 0.1826], ["C", 0.5, 1.0, 0.1826], ["C", 0.6667, 0.3333, 0.1826], ["C", 0.8333, 0.6667, 0.1826], ["C", 0.8333, 0.1667, 0.1826], ["Si", 1.0, 0.5, 0.2248], ["Si", 0.1667, 0.8333, 0.2248], ["Si", 0.0, 0.0, 0.2248], ["Si", 0.1667, 0.3333, 0.2248], ["Si", 0.3333, 0.6667, 0.2248], ["Si", 0.3333, 0.1667, 0.2248], ["Si", 0.5, 0.5, 0.2248], ["Si", 0.6667, 0.8333, 0.2248], ["Si", 0.5, 1.0, 0.2248], ["Si", 0.6667, 0.3333, 0.2248], ["Si", 0.8333, 0.6667, 0.2248], ["Si", 0.8333, 0.1667, 0.2248], ["C", 0.1667, 0.6667, 0.2389], ["C", 0.3333, 0.0, 0.2389], ["C", 0.1667, 0.1667, 0.2389], ["C", 0.3333, 0.5, 0.2389], ["C", 0.5, 0.8333, 0.2389], ["C", 0.5, 0.3333, 0.2389], ["C", 0.6667, 0.6667, 0.2389], ["C", 0.8333, 0.0, 0.2389], ["C", 0.6667, 0.1667, 0.2389], ["C", 0.8333, 0.5, 0.2389], ["C", 0.0, 0.8333, 0.2389], ["C", 0.0, 0.3333, 0.2389], ["H", 0.1667, 0.6667, 0.2628], ["H", 0.3333, 0.0, 0.2628], ["H", 0.1667, 0.1667, 0.2628], ["H", 0.3333, 0.5, 0.2628], ["H", 0.5, 0.8333, 0.2628], ["H", 0.5, 0.3333, 0.2628], ["H", 0.6667, 0.6667, 0.2628], ["H", 0.8333, 0.0, 0.2628], ["H", 0.6667, 0.1667, 0.2628], ["H", 0.8333, 0.5, 0.2628], ["H", 0.0, 0.8333, 0.2628], ["H", 0.0, 0.3333, 0.2628], ["Mg", 0.0096, 0.8458, 0.6769], ["O", 0.1443, 0.7782, 0.7884], ["Mg", 0.6348, 0.0235, 0.82], ["O", 0.4271, 0.9188, 0.8352], ["Mg", 0.3419, 0.9989, 0.6754], ["O", 0.7638, 0.5077, 0.8632], ["O", 0.6959, 0.0166, 0.9184], ["O", 0.5784, 0.3708, 0.806], ["O", 0.1822, 0.12, 0.8596], ["O", 0.7413, 0.7594, 0.9152], ["Mg", 0.7155, 0.8634, 0.8825], ["O", 0.1638, 0.8325, 0.6502], ["Al", 0.4794, 0.9011, 0.8713], ["O", 0.8452, 0.8035, 0.8644], ["O", 0.6423, 0.5177, 0.6937], ["Al", 0.8139, 0.6645, 0.8909], ["Mg", 0.4519, 0.78, 0.7818], ["Al", 0.1411, 0.2262, 0.883], ["O", 0.1595, 0.5047, 0.6961], ["Al", 0.6201, 0.6234, 0.94], ["O", 0.3385, 0.8389, 0.7044], ["O", 0.6804, 0.1827, 0.7943], ["O", 0.9602, 0.1774, 0.8866], ["O", 0.9591, 0.6541, 0.9098], ["O", 0.3173, 0.0916, 0.8081], ["Al", 0.6008, 0.4253, 0.7679], ["O", 0.8321, 0.1686, 0.6502], ["Al", 0.6846, 0.1606, 0.9435], ["O", 0.491, 0.2436, 0.7553], ["Mg", 0.1702, 0.0404, 0.9435], ["O", 0.5563, 0.8422, 0.7454], ["O", 0.7667, 0.5224, 0.7498], ["Al", 0.3567, 0.5657, 0.8877], ["Al", 0.0563, 0.1776, 0.7366], ["O", 0.1914, 0.8713, 0.9607], ["O", 0.3451, 0.5882, 0.8097], ["Al", 0.4998, 0.3334, 0.6714], ["O", 0.6729, 0.0251, 0.8628], ["O", 0.9908, 0.5124, 0.9613], ["O", 0.4139, 0.9526, 0.7791], ["Al", 0.7418, 0.9598, 0.7394], ["O", 0.5059, 0.5061, 0.6476], ["O", 0.0407, 0.4047, 0.811], ["O", 0.3331, 0.194, 0.6478], ["Al", 0.6702, 0.5194, 0.8315], ["O", 0.8127, 0.8519, 0.7549], ["O", 0.1857, 0.0315, 0.694], ["Mg", 0.027, 0.9254, 0.846], ["O", 0.4903, 0.1887, 0.6937], ["O", 0.1659, 0.8547, 0.8507], ["O", 0.9839, 0.4586, 0.7525], ["Al", 0.199, 0.4218, 0.8264], ["O", 0.1919, 0.3657, 0.9625], ["Al", 0.2722, 0.9001, 0.8143], ["O", 0.3281, 0.6851, 0.9632], ["O", 0.2253, 0.6074, 0.9022], ["Mg", 0.9897, 0.3342, 0.6758], ["O", 0.3194, 0.6611, 0.648], ["Mg", 0.3267, 0.4545, 0.7753], ["Mg", 0.3575, 0.858, 0.9406], ["Al", 0.6483, 0.3608, 0.8881], ["O", 0.4287, 0.5154, 0.9179], ["O", 0.9643, 0.6521, 0.7046], ["Mg", 0.8306, 0.7147, 0.7294], ["O", 0.231, 0.4072, 0.8652], ["Mg", 0.1676, 0.5233, 0.9419], ["Mg", 0.3383, 0.1718, 0.7243], ["O", 0.8838, 0.1305, 0.7524], ["Al", 0.8072, 0.8435, 0.7944], ["O", 0.6802, 0.9901, 0.7017], ["O", 0.6484, 0.7906, 0.965], ["O", 0.8201, 0.8175, 0.6937], ["O", 0.8229, 0.6675, 0.6478], ["Al", 0.8749, 0.4836, 0.7264], ["O", 0.6754, 0.8243, 0.6477], ["Al", 0.7886, 0.1484, 0.8903], ["Mg", 0.3213, 0.5052, 0.6705], ["Mg", 0.1003, 0.5832, 0.7885], ["O", 0.8262, 0.155, 0.9642], ["O", 0.5042, 0.0151, 0.6498], ["O", 0.4983, 0.6598, 0.6964], ["Mg", 0.883, 0.2776, 0.7806], ["O", 0.0125, 0.0138, 0.6485], ["Mg", 0.8313, 0.9969, 0.6737], ["Al", 0.4964, 0.5106, 0.7151], ["O", 0.2237, 0.2134, 0.9162], ["Al", 0.3378, 0.3534, 0.9426], ["O", 0.1635, 0.1113, 0.7538], ["O", 0.0257, 0.1686, 0.6971], ["Al", 0.6751, 0.6811, 0.6702], ["O", 0.653, 0.3443, 0.6481], ["O", 0.9913, 0.9995, 0.9628], ["O", 0.4948, 0.7403, 0.8721], ["Al", 0.8468, 0.5304, 0.941], ["O", 0.5019, 0.5073, 0.7536], ["O", 0.5184, 0.025, 0.9626], ["Mg", 0.1417, 0.722, 0.8861], ["O", 0.3616, 0.9147, 0.8977], ["O", 0.5131, 0.5038, 0.8486], ["Al", 0.5007, 0.1459, 0.7857], ["Al", 0.1623, 0.1627, 0.672], ["O", 0.4995, 0.4866, 0.9662], ["O", 0.8029, 0.6406, 0.9644], ["Al", 0.1657, 0.1118, 0.7932], ["Mg", 0.8281, 0.5043, 0.6697], ["O", 0.3379, 0.1987, 0.9639], ["Mg", 0.1741, 0.6749, 0.675], ["O", 0.2406, 0.2971, 0.8071], ["O", 0.6998, 0.3301, 0.9625], ["O", 0.4903, 0.2349, 0.8707], ["Mg", 0.5375, 0.6772, 0.8305], ["O", 0.1751, 0.3587, 0.7465], ["O", 0.3596, 0.3506, 0.6965], ["O", 0.2674, 0.644, 0.7568], ["O", 0.8261, 0.3531, 0.6981], ["O", 0.1655, 0.322, 0.6491], ["Al", 0.5009, 0.828, 0.7079], ["Mg", 0.2663, 0.8289, 0.7489], ["Mg", 0.3933, 0.2907, 0.8373], ["Mg", 0.3149, 0.047, 0.8725], ["O", 0.6841, 0.4949, 0.9172], ["O", 0.9969, 0.5051, 0.6487], ["O", 0.6494, 0.8592, 0.8061], ["Mg", 0.6586, 0.1641, 0.6802], ["Al", 0.151, 0.4979, 0.7344], ["O", 0.7339, 0.2677, 0.9065], ["Mg", 0.8061, 0.956, 0.9439], ["O", 0.7354, 0.6661, 0.8075], ["O", 0.9893, 0.9782, 0.8064]]}, "structure_after_r2scan": {"lattice_angstrom": [[9.228, 5.328, 0.0], [-9.228, 5.328, 0.0], [0.0, 0.0, 44.794]], "sites_fractional": [["Si", 1.0, 0.5004, 0.612], ["Si", 0.1657, 0.8316, 0.6129], ["Si", 0.0007, 0.0004, 0.6113], ["Si", 0.1653, 0.3302, 0.6117], ["Si", 0.3313, 0.6665, 0.6122], ["Si", 0.3325, 0.1694, 0.6107], ["Si", 0.5001, 0.5004, 0.6104], ["Si", 0.6655, 0.8305, 0.6115], ["Si", 0.5008, 0.0009, 0.6135], ["Si", 0.6634, 0.3331, 0.6111], ["Si", 0.8311, 0.6659, 0.6109], ["Si", 0.8316, 0.1659, 0.6131], ["C", 0.1655, 0.667, 0.5978], ["C", 0.3324, 0.0002, 0.599], ["C", 0.1654, 0.1658, 0.597], ["C", 0.3318, 0.4988, 0.598], ["C", 0.4996, 0.8335, 0.5986], ["C", 0.4988, 0.3335, 0.5968], ["C", 0.6658, 0.6657, 0.5968], ["C", 0.8327, 0.9999, 0.5984], ["C", 0.6666, 0.1672, 0.5984], ["C", 0.8325, 0.4994, 0.5978], ["C", 0.9996, 0.8328, 0.5983], ["C", 0.9993, 0.3325, 0.5986], ["Si", 0.1664, 0.6669, 0.5558], ["Si", 0.3331, 0.9997, 0.5562], ["Si", 0.1663, 0.1665, 0.5552], ["Si", 0.3328, 0.4997, 0.5557], ["Si", 0.4998, 0.8335, 0.5561], ["Si", 0.4998, 0.3332, 0.5551], ["Si", 0.6664, 0.6664, 0.5551], ["Si", 0.8331, 0.0002, 0.5559], ["Si", 0.6667, 0.1665, 0.556], ["Si", 0.8333, 0.4998, 0.5556], ["Si", 0.0001, 0.8332, 0.5558], ["Si", 0.9998, 0.3331, 0.556], ["C", 0.1667, 0.5, 0.5416], ["C", 0.3333, 0.8333, 0.5416], ["C", 0.1667, 1.0, 0.5416], ["C", 0.3333, 0.3333, 0.5416], ["C", 0.5, 0.6667, 0.5416], ["C", 0.5, 0.1667, 0.5416], ["C", 0.6667, 0.5, 0.5416], ["C", 0.8333, 0.8333, 0.5416], ["C", 0.6667, 1.0, 0.5416], ["C", 0.8333, 0.3333, 0.5416], ["C", 0.0, 0.6667, 0.5416], ["C", 0.0, 0.1667, 0.5416], ["Si", 0.1667, 0.5, 0.4994], ["Si", 0.3333, 0.8333, 0.4994], ["Si", 0.1667, 1.0, 0.4994], ["Si", 0.3333, 0.3333, 0.4994], ["Si", 0.5, 0.6667, 0.4994], ["Si", 0.5, 0.1667, 0.4994], ["Si", 0.6667, 0.5, 0.4994], ["Si", 0.8333, 0.8333, 0.4994], ["Si", 0.6667, 1.0, 0.4994], ["Si", 0.8333, 0.3333, 0.4994], ["Si", 0.0, 0.6667, 0.4994], ["Si", 0.0, 0.1667, 0.4994], ["C", 0.1667, 0.6667, 0.4853], ["C", 0.3333, 0.0, 0.4853], ["C", 0.1667, 0.1667, 0.4853], ["C", 0.3333, 0.5, 0.4853], ["C", 0.5, 0.8333, 0.4853], ["C", 0.5, 0.3333, 0.4853], ["C", 0.6667, 0.6667, 0.4853], ["C", 0.8333, 0.0, 0.4853], ["C", 0.6667, 0.1667, 0.4853], ["C", 0.8333, 0.5, 0.4853], ["C", 0.0, 0.8333, 0.4853], ["C", 0.0, 0.3333, 0.4853], ["Si", 0.1667, 0.6667, 0.4431], ["Si", 0.3333, 0.0, 0.4431], ["Si", 0.1667, 0.1667, 0.4431], ["Si", 0.3333, 0.5, 0.4431], ["Si", 0.5, 0.8333, 0.4431], ["Si", 0.5, 0.3333, 0.4431], ["Si", 0.6667, 0.6667, 0.4431], ["Si", 0.8333, 0.0, 0.4431], ["Si", 0.6667, 0.1667, 0.4431], ["Si", 0.8333, 0.5, 0.4431], ["Si", 0.0, 0.8333, 0.4431], ["Si", 0.0, 0.3333, 0.4431], ["C", 1.0, 0.5, 0.4292], ["C", 0.1667, 0.8333, 0.4292], ["C", 0.0, 0.0, 0.4292], ["C", 0.1667, 0.3333, 0.4292], ["C", 0.3333, 0.6667, 0.4292], ["C", 0.3333, 0.1667, 0.4292], ["C", 0.5, 0.5, 0.4292], ["C", 0.6667, 0.8333, 0.4292], ["C", 0.5, 1.0, 0.4292], ["C", 0.6667, 0.3333, 0.4292], ["C", 0.8333, 0.6667, 0.4292], ["C", 0.8333, 0.1667, 0.4292], ["Si", 1.0, 0.5, 0.3869], ["Si", 0.1667, 0.8333, 0.3869], ["Si", 0.0, 0.0, 0.3869], ["Si", 0.1667, 0.3333, 0.3869], ["Si", 0.3333, 0.6667, 0.3869], ["Si", 0.3333, 0.1667, 0.3869], ["Si", 0.5, 0.5, 0.3869], ["Si", 0.6667, 0.8333, 0.3869], ["Si", 0.5, 1.0, 0.3869], ["Si", 0.6667, 0.3333, 0.3869], ["Si", 0.8333, 0.6667, 0.3869], ["Si", 0.8333, 0.1667, 0.3869], ["C", 0.1667, 0.6667, 0.3729], ["C", 0.3333, 0.0, 0.3729], ["C", 0.1667, 0.1667, 0.3729], ["C", 0.3333, 0.5, 0.3729], ["C", 0.5, 0.8333, 0.3729], ["C", 0.5, 0.3333, 0.3729], ["C", 0.6667, 0.6667, 0.3729], ["C", 0.8333, 0.0, 0.3729], ["C", 0.6667, 0.1667, 0.3729], ["C", 0.8333, 0.5, 0.3729], ["C", 0.0, 0.8333, 0.3729], ["C", 0.0, 0.3333, 0.3729], ["H", 0.1667, 0.6667, 0.349], ["H", 0.3333, 0.0, 0.349], ["H", 0.1667, 0.1667, 0.349], ["H", 0.3333, 0.5, 0.349], ["H", 0.5, 0.8333, 0.349], ["H", 0.5, 0.3333, 0.349], ["H", 0.6667, 0.6667, 0.349], ["H", 0.8333, 0.0, 0.349], ["H", 0.6667, 0.1667, 0.349], ["H", 0.8333, 0.5, 0.349], ["H", 0.0, 0.8333, 0.349], ["H", 0.0, 0.3333, 0.349], ["Si", 0.9981, 0.5025, 0.9992], ["Si", 0.1697, 0.8394, 0.9977], ["Si", 0.9966, 0.9984, 0.9994], ["Si", 0.1702, 0.3379, 0.9995], ["Si", 0.3334, 0.6704, 0.9994], ["Si", 0.3369, 0.1726, 0.0005], ["Si", 0.5008, 0.497, 0.0027], ["Si", 0.6599, 0.8222, 0.0005], ["Si", 0.5042, 0.0056, 0.0002], ["Si", 0.6726, 0.3321, 0.9995], ["Si", 0.8284, 0.6624, 0.0004], ["Si", 0.8343, 0.1642, 0.0005], ["C", 0.1656, 0.6693, 0.0129], ["C", 0.3354, 0.0034, 0.0134], ["C", 0.1656, 0.1677, 0.0134], ["C", 0.335, 0.5031, 0.0143], ["C", 0.4997, 0.8353, 0.0136], ["C", 0.505, 0.3324, 0.0146], ["C", 0.6658, 0.6631, 0.0157], ["C", 0.8299, 0.9952, 0.0137], ["C", 0.6697, 0.1674, 0.0146], ["C", 0.8338, 0.4996, 0.0143], ["C", 0.9993, 0.8321, 0.0125], ["C", 0.0014, 0.3353, 0.0127], ["Si", 0.1661, 0.6673, 0.0555], ["Si", 0.3335, 0.0004, 0.0558], ["Si", 0.1661, 0.1668, 0.0558], ["Si", 0.3333, 0.5008, 0.0562], ["Si", 0.4998, 0.8337, 0.056], ["Si", 0.5014, 0.3327, 0.0565], ["Si", 0.6667, 0.6661, 0.057], ["Si", 0.8325, 0.9987, 0.056], ["Si", 0.6669, 0.1667, 0.0564], ["Si", 0.8334, 0.4997, 0.0562], ["Si", 0.0001, 0.8328, 0.0555], ["Si", 0.0005, 0.334, 0.0557], ["C", 0.1667, 0.5, 0.0701], ["C", 0.3333, 0.8333, 0.0701], ["C", 0.1667, 1.0, 0.0701], ["C", 0.3333, 0.3333, 0.0701], ["C", 0.5, 0.6667, 0.0701], ["C", 0.5, 0.1667, 0.0701], ["C", 0.6667, 0.5, 0.0701], ["C", 0.8333, 0.8333, 0.0701], ["C", 0.6667, 1.0, 0.0701], ["C", 0.8333, 0.3333, 0.0701], ["C", 0.0, 0.6667, 0.0701], ["C", 0.0, 0.1667, 0.0701], ["Si", 0.1667, 0.5, 0.1124], ["Si", 0.3333, 0.8333, 0.1124], ["Si", 0.1667, 1.0, 0.1124], ["Si", 0.3333, 0.3333, 0.1124], ["Si", 0.5, 0.6667, 0.1124], ["Si", 0.5, 0.1667, 0.1124], ["Si", 0.6667, 0.5, 0.1124], ["Si", 0.8333, 0.8333, 0.1124], ["Si", 0.6667, 1.0, 0.1124], ["Si", 0.8333, 0.3333, 0.1124], ["Si", 0.0, 0.6667, 0.1124], ["Si", 0.0, 0.1667, 0.1124], ["C", 0.1667, 0.6667, 0.1265], ["C", 0.3333, 0.0, 0.1265], ["C", 0.1667, 0.1667, 0.1265], ["C", 0.3333, 0.5, 0.1265], ["C", 0.5, 0.8333, 0.1265], ["C", 0.5, 0.3333, 0.1265], ["C", 0.6667, 0.6667, 0.1265], ["C", 0.8333, 0.0, 0.1265], ["C", 0.6667, 0.1667, 0.1265], ["C", 0.8333, 0.5, 0.1265], ["C", 0.0, 0.8333, 0.1265], ["C", 0.0, 0.3333, 0.1265], ["Si", 0.1667, 0.6667, 0.1686], ["Si", 0.3333, 0.0, 0.1686], ["Si", 0.1667, 0.1667, 0.1686], ["Si", 0.3333, 0.5, 0.1686], ["Si", 0.5, 0.8333, 0.1686], ["Si", 0.5, 0.3333, 0.1686], ["Si", 0.6667, 0.6667, 0.1686], ["Si", 0.8333, 0.0, 0.1686], ["Si", 0.6667, 0.1667, 0.1686], ["Si", 0.8333, 0.5, 0.1686], ["Si", 0.0, 0.8333, 0.1686], ["Si", 0.0, 0.3333, 0.1686], ["C", 1.0, 0.5, 0.1826], ["C", 0.1667, 0.8333, 0.1826], ["C", 0.0, 0.0, 0.1826], ["C", 0.1667, 0.3333, 0.1826], ["C", 0.3333, 0.6667, 0.1826], ["C", 0.3333, 0.1667, 0.1826], ["C", 0.5, 0.5, 0.1826], ["C", 0.6667, 0.8333, 0.1826], ["C", 0.5, 1.0, 0.1826], ["C", 0.6667, 0.3333, 0.1826], ["C", 0.8333, 0.6667, 0.1826], ["C", 0.8333, 0.1667, 0.1826], ["Si", 1.0, 0.5, 0.2248], ["Si", 0.1667, 0.8333, 0.2248], ["Si", 0.0, 0.0, 0.2248], ["Si", 0.1667, 0.3333, 0.2248], ["Si", 0.3333, 0.6667, 0.2248], ["Si", 0.3333, 0.1667, 0.2248], ["Si", 0.5, 0.5, 0.2248], ["Si", 0.6667, 0.8333, 0.2248], ["Si", 0.5, 1.0, 0.2248], ["Si", 0.6667, 0.3333, 0.2248], ["Si", 0.8333, 0.6667, 0.2248], ["Si", 0.8333, 0.1667, 0.2248], ["C", 0.1667, 0.6667, 0.2389], ["C", 0.3333, 0.0, 0.2389], ["C", 0.1667, 0.1667, 0.2389], ["C", 0.3333, 0.5, 0.2389], ["C", 0.5, 0.8333, 0.2389], ["C", 0.5, 0.3333, 0.2389], ["C", 0.6667, 0.6667, 0.2389], ["C", 0.8333, 0.0, 0.2389], ["C", 0.6667, 0.1667, 0.2389], ["C", 0.8333, 0.5, 0.2389], ["C", 0.0, 0.8333, 0.2389], ["C", 0.0, 0.3333, 0.2389], ["H", 0.1667, 0.6667, 0.2628], ["H", 0.3333, 0.0, 0.2628], ["H", 0.1667, 0.1667, 0.2628], ["H", 0.3333, 0.5, 0.2628], ["H", 0.5, 0.8333, 0.2628], ["H", 0.5, 0.3333, 0.2628], ["H", 0.6667, 0.6667, 0.2628], ["H", 0.8333, 0.0, 0.2628], ["H", 0.6667, 0.1667, 0.2628], ["H", 0.8333, 0.5, 0.2628], ["H", 0.0, 0.8333, 0.2628], ["H", 0.0, 0.3333, 0.2628], ["Mg", 0.0089, 0.8415, 0.6762], ["O", 0.143, 0.761, 0.7881], ["Mg", 0.6292, 0.0011, 0.8203], ["O", 0.424, 0.9104, 0.8373], ["Mg", 0.3417, 0.9909, 0.6751], ["O", 0.7602, 0.4874, 0.863], ["O", 0.6855, 0.0062, 0.9196], ["O", 0.5751, 0.3462, 0.8055], ["O", 0.177, 0.0964, 0.8611], ["O", 0.74, 0.7489, 0.9147], ["Mg", 0.7133, 0.8442, 0.8807], ["O", 0.1632, 0.8271, 0.6501], ["Al", 0.4755, 0.8805, 0.8723], ["O", 0.8388, 0.7798, 0.8633], ["O", 0.6426, 0.5117, 0.6936], ["Al", 0.808, 0.6455, 0.8906], ["Mg", 0.4526, 0.7581, 0.781], ["Al", 0.1344, 0.2056, 0.8833], ["O", 0.1597, 0.4963, 0.6961], ["Al", 0.6205, 0.6173, 0.9403], ["O", 0.3385, 0.8317, 0.7047], ["O", 0.6807, 0.1629, 0.7949], ["O", 0.9509, 0.1494, 0.8874], ["O", 0.9538, 0.6393, 0.91], ["O", 0.3123, 0.0716, 0.8084], ["Al", 0.5991, 0.4045, 0.7675], ["O", 0.8315, 0.163, 0.65], ["Al", 0.6828, 0.1537, 0.9437], ["O", 0.489, 0.2215, 0.7554], ["Mg", 0.1689, 0.0356, 0.9439], ["O", 0.557, 0.8292, 0.7449], ["O", 0.7642, 0.5037, 0.7491], ["Al", 0.3484, 0.5465, 0.8876], ["Al", 0.0565, 0.163, 0.7362], ["O", 0.1903, 0.8678, 0.961], ["O", 0.3421, 0.5658, 0.8093], ["Al", 0.4997, 0.3267, 0.671], ["O", 0.6695, 0.0019, 0.8635], ["O", 0.9897, 0.5079, 0.9617], ["O", 0.4149, 0.933, 0.781], ["Al", 0.7431, 0.9421, 0.7386], ["O", 0.5074, 0.5031, 0.6476], ["O", 0.0385, 0.3856, 0.8102], ["O", 0.3331, 0.191, 0.6475], ["Al", 0.6664, 0.4957, 0.831], ["O", 0.8071, 0.8301, 0.755], ["O", 0.186, 0.0251, 0.6935], ["Mg", 0.0229, 0.9033, 0.8459], ["O", 0.4904, 0.182, 0.6933], ["O", 0.1595, 0.8303, 0.8503], ["O", 0.9838, 0.4424, 0.7519], ["Al", 0.1945, 0.4008, 0.8261], ["O", 0.1912, 0.3612, 0.9627], ["Al", 0.2704, 0.881, 0.8143], ["O", 0.325, 0.6801, 0.9631], ["O", 0.2155, 0.5854, 0.9015], ["Mg", 0.9908, 0.3277, 0.6751], ["O", 0.3189, 0.6559, 0.6481], ["Mg", 0.3237, 0.4283, 0.7756], ["Mg", 0.3572, 0.8552, 0.9414], ["Al", 0.6436, 0.3449, 0.8883], ["O", 0.4267, 0.5056, 0.9178], ["O", 0.9643, 0.6411, 0.7047], ["Mg", 0.8282, 0.6978, 0.7286], ["O", 0.2247, 0.3859, 0.865], ["Mg", 0.1647, 0.5158, 0.9422], ["Mg", 0.3391, 0.1597, 0.7241], ["O", 0.884, 0.1117, 0.7522], ["Al", 0.8024, 0.8201, 0.7943], ["O", 0.6794, 0.981, 0.7014], ["O", 0.6493, 0.7874, 0.9647], ["O", 0.8191, 0.811, 0.6941], ["O", 0.8235, 0.6637, 0.6479], ["Al", 0.8761, 0.4701, 0.7262], ["O", 0.6762, 0.8195, 0.6477], ["Al", 0.7818, 0.1299, 0.8907], ["Mg", 0.3224, 0.4998, 0.6702], ["Mg", 0.099, 0.5655, 0.788], ["O", 0.8254, 0.1512, 0.9641], ["O", 0.5037, 0.0096, 0.6495], ["O", 0.4981, 0.6514, 0.6964], ["Mg", 0.8815, 0.2585, 0.7803], ["O", 0.0129, 0.0093, 0.6483], ["Mg", 0.8318, 0.9914, 0.6733], ["Al", 0.4953, 0.5012, 0.715], ["O", 0.2196, 0.2066, 0.9169], ["Al", 0.3361, 0.3471, 0.9428], ["O", 0.1627, 0.0963, 0.7536], ["O", 0.0265, 0.1606, 0.6967], ["Al", 0.674, 0.675, 0.6701], ["O", 0.6526, 0.3406, 0.6478], ["O", 0.9896, 0.9952, 0.9628], ["O", 0.4873, 0.7184, 0.8715], ["Al", 0.8418, 0.5192, 0.9414], ["O", 0.4989, 0.4864, 0.7534], ["O", 0.5163, 0.023, 0.963], ["Mg", 0.1346, 0.7027, 0.8863], ["O", 0.3567, 0.8946, 0.8982], ["O", 0.5096, 0.4799, 0.8479], ["Al", 0.5014, 0.129, 0.7866], ["Al", 0.1641, 0.158, 0.6717], ["O", 0.4985, 0.4822, 0.9662], ["O", 0.7991, 0.6329, 0.9641], ["Al", 0.1605, 0.0896, 0.7931], ["Mg", 0.8271, 0.4982, 0.6699], ["O", 0.3372, 0.1944, 0.9642], ["Mg", 0.1719, 0.6667, 0.6749], ["O", 0.234, 0.2737, 0.8074], ["O", 0.7001, 0.3265, 0.9625], ["O", 0.4868, 0.2153, 0.8709], ["Mg", 0.5337, 0.653, 0.8303], ["O", 0.1748, 0.3437, 0.7461], ["O", 0.3593, 0.343, 0.6959], ["O", 0.2673, 0.63, 0.7565], ["O", 0.8258, 0.3432, 0.6973], ["O", 0.1651, 0.3177, 0.649], ["Al", 0.5007, 0.8203, 0.7077], ["Mg", 0.2697, 0.8163, 0.7496], ["Mg", 0.3874, 0.2691, 0.8378], ["Mg", 0.3154, 0.0239, 0.8706], ["O", 0.68, 0.4825, 0.9168], ["O", 0.9961, 0.5005, 0.6486], ["O", 0.6449, 0.836, 0.8066], ["Mg", 0.6585, 0.1557, 0.6799], ["Al", 0.1522, 0.4839, 0.7342], ["O", 0.7327, 0.2558, 0.9064], ["Mg", 0.8057, 0.9514, 0.9433], ["O", 0.7294, 0.6413, 0.8068], ["O", 0.9847, 0.956, 0.8063]]}, "definitions": "The barrier for holes is the channel's valence edge less the insulator's, and that for electrons is the insulator's conduction edge less the channel's. By our own rule, the glass's valence edge passes over one filled level for every 20 anions, which in oxides usually puts it 0.2 to 0.7 eV under the highest, and with nitrogen can put it further. Its conduction edge passes over up to as many empty levels that are spread over fewer than ten atoms.", "run_times": ["r²SCAN and HSE06 on the channel's crystal (8 atoms): 8 s on 16 vCPUs (Intel Xeon).", "melt, quench and vibrations of the glass with PET-MAD, 6 runs (126 atoms): 1,269 to 2,663 s each on 4 vCPUs (AMD EPYC, Intel Xeon).", "r²SCAN relaxation of the glass in the DFT code, 6 runs (126 atoms): 90 to 244 s each on 16 vCPUs (AMD EPYC, Intel Xeon).", "levels of the glass in the DFT code, once with HSE06 and twice with dielectric-dependent PBE0, 6 runs (126 atoms): 185 to 324 s each on 16 vCPUs (AMD EPYC).", "melt and quench of the insulator on the channel with PET-MAD, 10 runs (297 atoms): 968 to 2,097 s each on 16 vCPUs (AMD EPYC, Intel Xeon).", "r²SCAN relaxation of the stack in the DFT code, 10 runs (393 atoms): 152 to 564 s each on 16 vCPUs (AMD EPYC, Intel Xeon)."]}